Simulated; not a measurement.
{"formula": "LiPd", "space_group": "P-6m2", "property": "plasma frequency and Fermi velocity", "method": {"name": "r²SCAN", "program": "The DFT code and BoltzTraP2 26.3.1", "known_error": "In our tests on 28 metals, its plasma frequencies missed the measured ones by 13% in the median and were mostly too high, most of all in the magnets Fe and FeSn, at 1.7 and 2.6 times the measured."}, "notes": ["BoltzTraP2 interpolated the bands from 549 irreducible k-points. The sums over the Fermi surface are at 300 K, without spin–orbit coupling. The plasma frequency is Drude's, unscreened. All electrons are taken to have one mean free path λ, which isn't calculated. Correlations that make electrons heavier are left out."], "structure": {"cell": {"a": 2.772, "c": 4.123}, "sites": [["Li", "1a", 0, 0, 0], ["Pd", "1d", "1/3", "2/3", 0.5]], "relaxed_in": "r²SCAN", "starting_structure": "a measured one from the Crystallography Open Database"}, "values": {"plasma_frequency_eV": 6.3, "rms_fermi_velocity_1e5_m_per_s": 8.94, "resistivity_times_mean_free_path_1e-16_ohm_m2": 11.8, "lowest_plasma_frequency_eV": 3.5, "highest_plasma_frequency_eV": 7.31, "resistivity_times_mean_free_path_along_best_axis_1e-16_ohm_m2": 8.91, "resistivity_times_mean_free_path_along_worst_axis_1e-16_ohm_m2": 34.5}, "ground_state": {"method": "r²SCAN", "program": "dft", "energy_above_hull_meV_per_atom": 0, "magnetic_order": "none"}, "notes_on_the_results": {"notes": ["The plasma frequency is 7.31 eV in the ab plane and 3.50 along c, with a root mean square of 6.30. On their own k-mesh, these sums have 0.26 states per eV and atom at the Fermi level.", "The resistivity times λ is 8.91 × 10⁻¹⁶ Ω m² in the ab plane and 34.5 along c, with a harmonic mean of 11.8."]}, "run_times": {"this_property": ["r²SCAN single point with band energies, 3 runs (2 atoms, 1,960 k-points): from 6 s (bands at 198 k-points) to 8 s (bands at 320 k-points) on 4 vCPUs (AMD EPYC), summing to 22 s.", "BoltzTraP2, band interpolation and Boltzmann transport, 2 runs (2 atoms, 3 bands): 8 s (198 irreducible k-points) and 9 s (549 irreducible k-points) on 4 vCPUs (Intel Xeon).", "Together these used 2.6 vCPU-minutes."]}}